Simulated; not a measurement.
{"formula": "Ca3Ir2As4", "space_group": "C2/m", "property": "relaxed structure and formation energy", "method": {"name": "r²SCAN", "program": "dft", "known_error": "On compounds other than oxides and halides in our tests, it missed measured formation enthalpies by 0.06 eV per atom and volumes by 1.6% on average. Its competing phases and elements may have used any of our builds. Put on one zero, their energies agreed within 0.13 meV per atom in nine of ten, but about one magnetic run in fifty ended in another state."}, "notes": ["A learned potential took the relaxation's first steps, and DFT finished it. No distortion of lower symmetry was looked for, except any that an order of spins or orbitals brings, so the crystal may be unstable against one.", "The values with spin–orbit coupling rest on a further run, with no atom moved. All the others leave it out.", "The hull is built from a list of measured and predicted phases of these elements, in the same method. Most of those were relaxed by a learned potential and then loosely by DFT, which in a few left the potential's cell as it was.", "In our tests the cohesive energies of 22 transition metals missed by 0.4 eV per atom on average, and a compound carries its elements' errors in proportion.", "The states at the Fermi level are averaged over about 0.1 eV.", "A label such as Ca1 counts that element's sites, in the structure's order.", "The formation energy is relative to fcc Ca, fcc Ir and black As (not its usual form).", "Our list of phases has no other structure of this formula, so none was compared."], "values": {"formation_energy_eV_per_atom": -0.881, "energy_above_hull_meV_per_atom": 100, "cohesive_energy_eV_per_atom": 4.43, "band_gap_eV": 0.0, "states_at_fermi_level_per_eV_per_atom": 0.39, "unenhanced_sommerfeld_coefficient_mJ_per_K2_per_mol_of_atoms": 0.92, "density_g_per_cm3": 6.97, "volume_Å3_per_atom": 21.29, "magnetic_order": "none", "formation_energy_with_spin_orbit_eV_per_atom": -0.874, "band_gap_with_spin_orbit_eV": 0.0, "states_at_fermi_level_with_spin_orbit_per_eV_per_atom": 0.39, "dimensions_of_bonding": 3, "is_polar": false, "nearest_neighbours_Å": {"Ir–As": 2.43, "Ca–As": 2.93}, "neighbours": {"Ca1": "6 As (4 at 2.98 and 2 at 3.09 Å) [CaAs₆ octahedron, angles 79 to 101°; 2 more As at 3.84 Å]", "Ca2": "7 As at 2.93 to 3.41 Å and 4 Ir (1 at 3.28, 2 at 3.30 and 1 at 3.36 Å) [1 more As at 3.66 Å]", "Ir": "4 As (2 at 2.43, 1 at 2.45 and 1 at 2.46 Å) and 2 Ir at 2.92 Å [IrAs₄ tetrahedron, angles 104 to 123°]", "As1": "3 Ir (2 at 2.43 and 1 at 2.45 Å) and 5 Ca (1 at 3.09, 2 at 3.13 and 2 at 3.41 Å)", "As2": "1 Ir at 2.46 Å and 5 Ca (2 at 2.93, 2 at 2.98 and 1 at 3.06 Å)"}, "shortest_distances_of_other_pairs_Å": {"Ca–Ca": 3.64}, "lowest_mixture_of_other_formulas": [{"formula": "Ca4As3", "space_group": "Pbam", "share_of_atoms": 0.438, "formation_energy_eV_per_atom": -1.372, "structure_is_from": "the Materials Project"}, {"formula": "Ca4Ir8As7", "space_group": "P2_1/m", "share_of_atoms": 0.396, "formation_energy_eV_per_atom": -0.728, "structure_is_from": "the Materials Project"}, {"formula": "IrAs2", "space_group": "P2_1/c", "share_of_atoms": 0.167, "formation_energy_eV_per_atom": -0.555, "structure_is_from": "the Materials Project"}], "energy_above_that_mixture_meV_per_atom": 100}, "structure": {"cell": {"a": 11.388, "b": 4.265, "c": 8.623, "beta": 113.78}, "sites": [["Ca", "2a", 0, 0, 0], ["Ca", "4i", 0.3751, 0, 0.2863], ["Ir", "4i", 0.3085, 0, 0.6223], ["As", "4i", 0.0942, 0, 0.3905], ["As", "4i", 0.3009, 0, 0.9035]], "relaxed_in": "r²SCAN", "before_relaxation": {"source": "a calculated one from the Alexandria database", "space_group": "C2/m", "cell": {"a": 11.273, "b": 4.315, "c": 8.611, "beta": 112.4}, "sites": [["Ca", "2a", 0, 0, 0], ["Ca", "4i", 0.3754, 0, 0.2895], ["Ir", "4i", 0.3076, 0, 0.6224], ["As", "4i", 0.0924, 0, 0.3903], ["As", "4i", 0.2985, 0, 0.9072]]}}, "notes_on_the_results": {"notes": ["Through its 6 As, Ca1 shares edges with 8 Ca and 4 Ir, and corners with 8 Ca (Ca–As–Ca 140 to 162°) and 2 Ir. Through its 7 As, Ca2 shares faces with 3 Ca, edges with 7 Ca and 4 Ir, and corners with 4 Ca and 7 Ir. Through its 4 As, Ir shares edges with 6 Ca and 2 Ir, and corners with 8 Ca and 2 Ir (Ir–As–Ir 123°).", "No lower state came from starting with parallel or opposed spins."]}, "run_times": {"relaxation_and_ground_state": ["The learned potential PET-MAD, first guess at the structure, which DFT may not use (9 atoms): 14 s on 4 vCPUs (AMD EPYC).", "r²SCAN single point, 4 runs (9 atoms): from 12 s (54 k-points, spin-polarised) to 17 s (192 k-points, light settings) on 4 vCPUs (AMD EPYC), summing to 53 s.", "r²SCAN single point, 8 runs: from 8 s (9 atoms, 192 k-points, spin-polarised, light settings) to 18 s (18 atoms, 96 k-points, spin-polarised, light settings) on 16 vCPUs (AMD EPYC), summing to 1.8 min.", "r²SCAN relaxation (9 atoms, 240 k-points, 7 steps): 14 s on 16 vCPUs (AMD EPYC).", "r²SCAN single point with band energies (9 atoms, 240 k-points, bands at 314 k-points): 18 s on 16 vCPUs (AMD EPYC).", "r²SCAN single point with density of states (9 atoms, 108 k-points, 864-point k-mesh for the density of states): 13 s on 16 vCPUs (AMD EPYC).", "r²SCAN+SOC single point with density of states (9 atoms, 108 k-points, 864-point k-mesh for the density of states): 35 s on 16 vCPUs (AMD EPYC).", "Together these used 55 vCPU-minutes."]}}